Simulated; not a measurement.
{"material": "amorphous C₆₅H₃₅ at 1.858 g/cm³", "nominal_atomic_percent": {"C": 65.0, "H": 35.0}, "how_its_cells_were_made": "Learned potentials (NEPs) cooled 6 melts of about 132 atoms (starting temperature 4000 K) at 35 to 140 K/ps, at the stated density. Of several coolings of each, the amorphous one of lowest energy was annealed by the learned potential PET-MAD. The amorphous ones were 6 from NEP89. VASP, in r²SCAN+rVV10 without spin, then relaxed each glass's atoms at 0 K. Springs hindered gas molecules from forming while it was hot. The density is an input. So fast a quench leaves far more dangling bonds than a real film has, and the composition may really crystallise or unmix.", "cells": 6, "density": {"method": "It's an input.", "g_per_cm3": 1.86}, "pressure": {"method": "The static pressure at that density, in r²SCAN+rVV10 by our DFT code.", "known_error": "It was within 1.5 GPa of VASP's in 19 films. It depends on the quench, and isn't a prediction of a deposited film's stress.", "gpa": 4.2}, "thermal_conductivity": {"method": "Calculated by the harmonic theory of Allen and Feldman, in r²SCAN+rVV10 without spin, by our plane-wave PAW DFT code. That relaxed each cell's atoms again at its volume, to 0.003 eV/Å, and found its force constants by perturbation theory, at 500 eV and the k-point (¼, ¼, ¼). They were interpolated to 4×4×4 wavevectors. The long-ranged forces of the Born charges are left out in every cell, where the filled and empty levels at that k-point, which may be a defect's, lie within 0.5 eV, and the levels there are smeared by 0.05 eV. A mode's diffusivity sums its couplings to the others by the heat flux, and we gave that sum's delta function a Gaussian's standard deviation of 2.5 to 2.6 meV, which is four spacings of the lower half of the modes. The modes have Bose–Einstein statistics, and the structure is frozen at every temperature. Anharmonicity, the long free paths of sound waves, any electrons' heat and a film's interfaces are left out.", "known_error": "It failed its check, and can read far too low. For 17 films of silicon nitride, silicon and carbon at room temperature, it gave a median 0.7 of the measured value, and 0.4 to 1.0 for eight in ten. It told them apart no better than one constant does. Hydrogenated silicon came out at a third of the measured value, and a bulk diamond-like carbon at under a tenth. Three carbon films read 0.8 to 1.5 at room temperature, and 0.4 to 0.9 at 100 K.", "numerical_tests": "In tests on ten networks' cells, more k-points moved the value at 300 K by 1% or less, and the Born charges' forces by up to 3%. Twice the atoms raised silicon's by 11%. VASP's force constants, with our own sum, agreed within about 1% in one cell.", "cautions": ["Some of these results are doubtful; see the notes after them."], "at_300_k_w_per_m_k": 1.05, "its_standard_error_over_the_cells": 0.02, "by_cell_at_300_k_w_per_m_k": {"1": 1.1, "2": 1.01, "3": 0.969, "4": 1.05, "5": 1.13, "6": 1.05}, "thermal_diffusivity_at_300_k_mm2_per_s": 0.596, "by_temperature_w_per_m_k": {"100 K": 0.362, "150 K": 0.572, "200 K": 0.758, "250 K": 0.917, "300 K": 1.05, "400 K": 1.25, "500 K": 1.39, "600 K": 1.48}, "notes_on_the_results": {"cautions": ["In cell 4, halving or doubling the Gaussian changes the value at 100 K by 14%."]}}, "minimum_thermal_conductivity": {"method": "Cahill and Pohl's formula, for comparison, with the speeds of sound from Voigt's averages of VASP's r²SCAN+rVV10 elastic constants. For those a learned potential proposed how the ions follow a strain.", "known_error": "For 17 films, the value at 300 K was a median 0.75 of the measured one, and 0.55 to 1.5 for eight in ten. It told them apart no better than one constant does.", "longitudinal_and_transverse_speeds_km_per_s": [9.32, 5.19], "at_300_k_w_per_m_k": 1.8, "at_high_temperature_w_per_m_k": 2.9}, "thermodynamics": {"method": "Our harmonic sums over the same r²SCAN+rVV10 modes of our DFT code, at constant volume.", "known_error": "They weren't checked against measurements. They leave out anharmonicity, expansion, the glass transition and the configurational entropy.", "heat_capacity_j_per_g_k": {"100 K": 0.21, "150 K": 0.383, "200 K": 0.568, "250 K": 0.758, "300 K": 0.948, "400 K": 1.3, "500 K": 1.6, "600 K": 1.83}, "vibrational_entropy_at_300_k_j_per_k_and_mole_of_atoms": 5.43, "zero_point_energy_mev_per_atom": 216.0}, "vibrations": {"method": "Our sums over the same harmonic r²SCAN+rVV10 modes and Allen–Feldman diffusivities of our DFT code, with the cells pooled. A participation ratio is 1 where all atoms share a mode's energy equally.", "known_error": "They weren't checked against measurements. In four cells of various glasses, VASP's wavenumbers agreed within about 5 cm⁻¹ (root mean square). So small a cell describes the lowest band poorly, and overstates a localised mode's participation ratio.", "columns": ["per cent of the modes", "their mean diffusivity in mm²/s", "per cent of the conductivity at 300 K", "their mean participation ratio at Γ"], "by_wavenumber_per_cm": {"0 to 200": [4.9, 1.089, 28.2, 0.32], "200 to 400": [10.1, 0.69, 31.9, 0.36], "400 to 600": [10.5, 0.583, 21.1, 0.4], "600 to 800": [11.5, 0.445, 11.8, 0.35], "800 to 1000": [11.5, 0.267, 4.4, 0.25], "1000 to 1200": [11.3, 0.189, 1.7, 0.24], "1200 to 1400": [15.6, 0.123, 0.8, 0.22], "1400 to 1600": [10.9, 0.073, 0.2, 0.13], "1600 to 1800": [2.0, 0.02, 0.0, 0.05], "2600 to 2800": [0.1, 0.005, 0.0, 0.01], "2800 to 3000": [1.6, 0.001, 0.0, 0.01], "3000 to 3200": [7.1, 0.003, 0.0, 0.01], "3200 to 3400": [2.8, 0.001, 0.0, 0.01], "3400 to 3600": [0.1, 0.0, 0.0, 0.01]}}, "run_times": ["r²SCAN+rVV10 relaxation, perturbation theory and Allen–Feldman sums in our DFT code, 6 runs (131 to 132 atoms): 526 to 584 s each on 16 vCPUs (AMD EPYC)."]}